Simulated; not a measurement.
{"formula": "BaSnO3", "space_group": "Pm-3m", "property": "lattice thermal conductivity", "of": {"temperature_K": 600}, "method": {"name": "the phonons' Boltzmann equation with three-phonon, four-phonon and isotope scattering, and wave-like tunnelling between branches, on forces from r²SCAN", "program": "The DFT code, phono3py 4.13 and FourPhonon 1.3, with our own scripts for the force constants", "known_error": "In our test of r²SCAN near 300 K on 7 crystals with such strongly damped phonons, it was typically a factor of 1.4 from the measured value, and mostly too low."}, "notes": ["The conductivity is a mean over directions, for the perfect lattice as it is at 0 K, whether or not that survives to this temperature.", "The force constants were fitted to the forces in 74 randomly displaced supercells, with Born charges found by perturbation theory with r²SCAN.", "The strongest bonds set the cubic forces' share, which says little of a loosely held atom.", "The carriers' medians are weighted by the heat that each mode carries, and that of the free path needn't be the product of the other two. These medians follow whichever modes still carry the heat, so more scattering can raise them.", "Branches are counted from the lowest at each wavevector.", "The phonons' mesh has 2,197 wavevectors, and a listed mode's share of the heat is that of all its equivalent wavevectors together. The modes nearest Γ also stand for the longer waves that the mesh misses, so their shares, and those of the lowest frequencies, depend on the mesh. The four-phonon rates are sampled at random, so the lifetime and share of a mode that is scattered mostly that way can be far off.", "Tunnelling between branches is in the conductivity, and is left out of the shares of the heat and of the medians.", "The grains' walls are taken to scatter every phonon.", "Wavevectors q are in the reciprocal axes of the conventional cell.", "The values leave out spin–orbit coupling.", "The remaining notes are on the crystal's structure and ground state.", "The gap of an oxide of Zn, Cd, In or tetravalent Sn in r²SCAN is often half the real one."], "caution": "Some of these results are doubtful; see the notes after them.", "values": {"conductivity_W_per_m_K": 4.0, "isotopically_pure_conductivity_W_per_m_K": 4.0, "conductivity_in_100_nm_grains_W_per_m_K": 3.3, "frequency_below_which_heat_is_carried_in_100_nm_grains_cm-1": {"50%": 133, "90%": 310}, "percent_of_heat_by_the_lowest_three_branches_in_100_nm_grains": 48, "lattice_thermal_diffusivity_mm2_per_s": 1.4, "isochoric_heat_capacity_MJ_per_m3_K": 2.78, "heat_carriers": {"median_free_path_nm": 6.6, "median_speed_km_per_s": 3.3, "median_lifetime_ps": 2.8, "percent_of_heat_capacity_that_carries_half_the_heat": 2.3}, "frequency_below_which_heat_is_carried_cm-1": {"50%": 90, "90%": 289}, "percent_of_heat_by_frequency_cm-1": {"0 to 100": 53, "100 to 200": 26, "200 to 300": 11, "300 to 400": 3, "400 to 500": 0, "500 to 600": 5, "over 600": 1}, "percent_of_heat_by_branch": {"1": 14, "2": 18, "3": 25, "4": 6, "5": 9, "6": 8, "7 to 15": 20}, "modes_that_carry_the_most_heat": [{"branch": 3, "at": "q = (1/13, 0, 0)", "equivalent_wavevectors": 6, "frequency_cm-1": 39, "speed_km_per_s": 6.1, "lifetime_ps": 21, "percent_of_heat": 6.5}, {"branch": 3, "at": "q = (1/13, 1/13, 0)", "equivalent_wavevectors": 12, "frequency_cm-1": 55, "speed_km_per_s": 5.9, "lifetime_ps": 11, "percent_of_heat": 5.6}, {"branch": 3, "at": "q = (2/13, 1/13, 0)", "equivalent_wavevectors": 24, "frequency_cm-1": 82, "speed_km_per_s": 5.0, "lifetime_ps": 5.9, "percent_of_heat": 3.3}, {"branch": 2, "at": "q = (1/13, 1/13, 0)", "equivalent_wavevectors": 12, "frequency_cm-1": 32, "speed_km_per_s": 3.6, "lifetime_ps": 18, "percent_of_heat": 3.2}, {"branch": 1, "at": "q = (1/13, 0, 0)", "equivalent_wavevectors": 6, "frequency_cm-1": 23, "speed_km_per_s": 3.6, "lifetime_ps": 26, "percent_of_heat": 2.8}, {"branch": 2, "at": "q = (1/13, 0, 0)", "equivalent_wavevectors": 6, "frequency_cm-1": 23, "speed_km_per_s": 3.6, "lifetime_ps": 26, "percent_of_heat": 2.8}, {"branch": 3, "at": "q = (1/13, 1/13, 1/13)", "equivalent_wavevectors": 8, "frequency_cm-1": 67, "speed_km_per_s": 5.8, "lifetime_ps": 9.6, "percent_of_heat": 2.7}, {"branch": 3, "at": "q = (2/13, 1/13, 1/13)", "equivalent_wavevectors": 24, "frequency_cm-1": 90, "speed_km_per_s": 4.8, "lifetime_ps": 4.6, "percent_of_heat": 2.3}], "heat_capacity_weighted_anharmonic_linewidth_percent_of_frequency": 5.6, "cubic_forces_at_classical_thermal_displacements_percent_of_harmonic": 21, "four_phonon_percent_of_heat_carrying_phonons_scattering": 19, "tunnelling_percent_of_conductivity": 10}, "structure": {"cell": {"a": 4.131}, "sites": [["Ba", "1a", 0, 0, 0], ["Sn", "1b", 0.5, 0.5, 0.5], ["O", "3c", 0, 0.5, 0.5]], "relaxed_in": "r²SCAN", "starting_structure": "a calculated one from the Open Quantum Materials Database"}, "measured": ["The measured thermal conductivity of the lattice is 13.2 W/(m K), at 300 K, by the 3ω method, on a single crystal (quoted by Chen et al., The Journal of Physical Chemistry C, 2018).", "Defects scatter too, so a real sample's value tends to lie below a perfect crystal's."], "ground_state": {"method": "r²SCAN", "program": "dft", "energy_above_hull_meV_per_atom": 0, "magnetic_order": "none"}, "notes_on_the_results": {"notes": ["The conductivity would be 26% higher without four-phonon scattering, and 2% lower in the relaxation-time approximation.", "Our own correction for the longest sound waves, which phono3py's mesh samples poorly, gives 9% of the conductivity.", "Tunnelling isn't calculated again for the mean values without four-phonon scattering, with one isotope of each element and in grains, but is held at 0.41 W/(m K).", "By the fitted force constants, the lowest optical mode at Γ is 132 cm⁻¹, with 55% of its kinetic energy on Ba, 30% on Sn and 15% on O; and the lowest mode of the waves that double the cell, at R, is 71 cm⁻¹, with 100% of its kinetic energy on O.", "At 600 K its phonons are strongly damped. Heat then also shifts their frequencies, which is left out, and can change the value by a third or more.", "A separate calculation of its harmonic spectrum, by frozen waves, found no imaginary mode at its own wavevectors.", "The remaining notes are on the crystal's structure and ground state.", "The crystal's relaxation began in space group Imma with 10 atoms in the primitive cell, and ended within 0.03 Å of the higher symmetry of space group Pm-3m."]}, "run_times": {"this_property": ["Drawing of randomly displaced supercells: 1 s on 4 vCPUs (Intel Xeon).", "r²SCAN single point, 74 runs: from 8 s (20 atoms, 16 k-points) to 23 s (30 atoms, 18 k-points) on 4 vCPUs (AMD EPYC), summing to 18 min.", "r²SCAN single point, 4 runs (30 atoms): from 12 s (36 k-points) to 15 s (48 k-points) on 16 vCPUs (AMD EPYC), summing to 53 s.", "r²SCAN DFPT permittivity and Born charges with their ground state (5 atoms, 256 k-points, further k-points of its own for the field's response): 20 s on 4 vCPUs (AMD EPYC).", "phono3py and FourPhonon, phonon Boltzmann transport with three-phonon scattering and randomly sampled four-phonon processes, after a fit of force constants to given forces (5 atoms, 2,197 three-phonon q-points): 61 s on 16 vCPUs (Intel Xeon).", "Together these used 1.8 vCPU-hours."]}}